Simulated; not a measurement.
{"formula": "Sc8NSe4S3", "space_group": "R-3m", "property": "Bader charges", "method": {"name": "r²SCAN, with Bader's analysis of the density", "program": "our DFT code", "known_error": "In our tests on over 100 crystals, our DFT code's and VASP's mean charges of an element differed by 0.01 e in the median, and by about 0.3 e at most, in perchlorates, where our DFT code's match a calculation with all the electrons."}, "notes": ["Sites are numbered by element in the order of the structure's list, and are given only where an element's atoms differ by 0.05 e or more.", "A Bader charge is not an oxidation state: in a salt it's usually smaller, and in an alloy it also counts how the atoms share the space.", "Our own script averages the atoms' charges, and gives any maximum of the density on a bond between two like atoms of a non-metal or metalloid to those atoms.", "Electrons between the atoms, as in an electride, count as an atom's unless the density has a maximum there."], "values": {"mean_charges_e": {"Sc": 1.61, "N": -2.14, "Se": -1.43, "S": -1.68}, "charges_of_unlike_sites_e": {"Se1": -1.36, "Se2": -1.45}, "mean_basin_volumes_Å3": {"Sc": 10.9, "N": 17.1, "Se": 28.4, "S": 24.3}}, "structure": {"cell": {"a": 7.38, "c": 18.51}, "sites": [["Sc", "6c", 0, 0, 0.2593], ["Sc", "18h", 0.1511, 0.8489, 0.069], ["N", "3a", 0, 0, 0], ["Se", "3b", 0, 0, 0.5], ["Se", "9d", 0.5, 0, 0.5], ["S", "9e", 0.5, 0, 0]], "relaxed_in": "r²SCAN", "starting_structure": "a calculated one from the Alexandria database"}, "ground_state": {"method": "r²SCAN", "program": "our DFT code", "energy_above_hull_meV_per_atom": 77, "magnetic_order": "none"}, "run_times": {"this_property": ["Our DFT code, r²SCAN single point with Bader charges (16 atoms, 9×9×9 k-mesh): 27 s on 16 vCPUs (AMD EPYC)."]}}